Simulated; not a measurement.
{"formula": "LaSbTe", "space_group": "P4/nmm", "property": "orbital make-up of the electronic states", "method": {"name": "r²SCAN+rVV10, with Löwdin's projections of the states", "program": "our DFT code", "known_error": "In our tests on 61 crystals, our DFT code and VASP agreed within 0.05 eV on a centre and 1 point on a share nine times in ten, but another choice of orbitals often changes a share by 10 to 60% of itself, and typically moves a centre by 0.1 eV, or by 0.3 for an early metal's d and 0.7 for a metal's p."}, "notes": ["Our DFT code projects the states on free atoms' orbitals, made orthogonal by Löwdin's method, and our own script averages over energy, so counts and shares are approximate.", "A shell's centre is the mean energy of the middle 80% of its filled states, over all its element's atoms, and its marks are the means around their 10% and 90% points. Its count includes its share of the bonds, so a formally empty shell has one too.", "Energies are from the Fermi level, and states are counted down to −12 eV, or −17 for La 5d, Sb 5s, Sb 5p, Te 5s and Te 5p. A shell may have gaps between its marks, so its centre is a mean and needn't be a level. Weight in a distant band can pull a mark far out, and the centre too.", "Densities of states are of both spins, and are converged to about 5%, except beside narrow peaks and in dips. Those at the Fermi level are averaged over about 0.1 eV, so beside a steep edge they take in its tail.", "The rest of the states lies in shells that aren't named, such as most elements' outer s, or in no orbital, as between the atoms. Most metals' empty p shells aren't projected on, so their neighbours' counts and shares take in part of that weight.", "The d shell of La is wide enough to take in part of the neighbours' states, so its weight in the filled states and at the Fermi level can be too high.", "The f shell of La is empty in the free atom, so its count is mixed in from other states, and its weight in the filled states and at the Fermi level depends much on the projection.", "These states are calculated without spin–orbit coupling, which would split Sb 5p and Te 5p."], "caution": "Some of these results are doubtful; see the notes after them.", "values": {"filled_shells": {"La 5d": {"electrons_per_atom": 2.1, "centre_eV": null, "lower_mark_eV": null, "upper_mark_eV": -0.9}, "La 4f": {"electrons_per_atom": 0.2, "centre_eV": -1.37, "lower_mark_eV": -4.3, "upper_mark_eV": -0.4}, "Sb 5s": {"electrons_per_atom": 1.7, "centre_eV": -8.98, "lower_mark_eV": -10.9, "upper_mark_eV": -4.8}, "Sb 5p": {"electrons_per_atom": 3.3, "centre_eV": -2.45, "lower_mark_eV": null, "upper_mark_eV": -0.7}, "Te 5s": {"electrons_per_atom": 1.7, "centre_eV": -10.44, "lower_mark_eV": -10.8, "upper_mark_eV": -10.1}, "Te 5p": {"electrons_per_atom": 4.5, "centre_eV": -2.11, "lower_mark_eV": -3.5, "upper_mark_eV": -0.8}}, "states_at_the_fermi_level_per_eV_per_atom": 0.23, "mean_states_per_eV_per_atom_in_ranges_from_the_fermi_level": {"−1.5 to 0 eV": 0.69, "−0.3 to 0 eV": 0.18, "0 to 0.3 eV": 0.15, "0 to 1.5 eV": 0.17}, "shares_at_the_fermi_level_percent": {"Sb 5p": 39, "Te 5p": 39, "La 5d": 7, "La 4f": 5, "Sb 5s": 5, "Te 5s": 1, "the rest": 3}, "states_at_the_fermi_level_per_eV_per_atom_of_its_element": {"La 5d": 0.051, "La 4f": 0.035, "Sb 5s": 0.034, "Sb 5p": 0.27, "Te 5s": 0.005, "Te 5p": 0.26}}, "structure": {"origin_choice": 2, "cell": {"a": 4.397, "c": 9.638}, "sites": [["La", "2c", 0.25, 0.25, 0.2774], ["Sb", "2a", 0.75, 0.25, 0], ["Te", "2c", 0.25, 0.25, 0.6273]], "relaxed_in": "r²SCAN+rVV10", "starting_structure": "a calculated one from the Materials Project"}, "ground_state": {"method": "r²SCAN+rVV10", "program": "our DFT code", "energy_above_hull_meV_per_atom": 0, "magnetic_order": "none"}, "notes_on_the_results": {"notes": ["Part of La 5d lies far down, among the s bands, which pull its lower mark down to −8.9 eV, and can pull its centre too, which comes out at −2.62 eV, so neither is given as a value.", "Part of Sb 5p lies far down, among the s bands, which pull its lower mark down to −6.4 eV, so that isn't given as a value.", "Averaged over about 0.1 eV, the curve that gives the ranges' means has 0.130 at its own Fermi level, so the figures at the Fermi level depend much on how the states are smeared and sampled.", "Within 1.5 eV of the Fermi level the density of states, per eV and atom and averaged over about 0.1 eV, is highest (1.08) at the lower end of that range. Within 1.5 eV of the Fermi level it is lowest (0.13) at +0.05 eV."]}, "run_times": {"this_property": ["Our DFT code, r²SCAN+rVV10 single point with density of states (6 atoms, 256 k-points, 1,575-point k-mesh for the density of states): 17 s on 16 vCPUs (AMD EPYC)."]}}